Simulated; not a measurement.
{"material": "amorphous P₀.₇Sn₀.₃O₂.₃₅ on InP", "family": "amorphous insulators on silicon, germanium and other cubic channels", "design": {"channel": "InP", "host": "P", "guest": "Sn", "share": 0.3, "nitrogen": 0}, "what": "one periodic stack of amorphous P₀.₇Sn₀.₃O₂.₃₅ and InP(001), with two interfaces", "formula": "In48Sn14O120P72", "method": "A stack is periodic, with two abrupt interfaces on InP(001), and has no native oxide, interlayer, hydrogen or fixed charge. Both of the channel's faces end in In. The insulator has just enough extra anions to take the electrons of the faces' cut bonds. The insulator was melted and quenched between the faces by the learned potential PET-MAD, with every mass set to 25 u, under restraints that keep the channel whole, its back bonds free of anions, the anions apart and the film unpolarised. Then r²SCAN relaxed it for up to about eight steps at one k-point, with the channel's inner planes held, and lined up the two sides by the potentials at their atoms. The insulator's edges are medians over 6 cells of the glass alone, which PET-MAD quenched and r²SCAN relaxed. They are from PBE0 with 1/ε∞ of exact exchange, in one snapshot of PET-MAD's zero-point and 300 K vibrations. The channel's edges are HSE06's at r²SCAN's lattice, with the valence edge raised as spin–orbit coupling raises r²SCAN's. The code is our DFT code, but for the channel's lattice and spin–orbit shift and the glass's ε∞, which are VASP's.", "check_against_measurements": {"summary": "This method failed its check, against internal photoemission from one group on 12 channels and photoemission from seven groups on silicon. Between channels, a change in the insulator's conduction edge over the channel's valence edge was 0.68 eV off (root mean square), where 0.5 was allowed and predicting no change gives 0.70. A change of insulator was 0.69 eV off for electrons, against 0.64, and 0.87 for holes, against 0.92. Without silica, both were about twice as far off as predicting no change. Against internal photoemission, the conduction edges of insulators other than silica lay 0.5 eV too low on silicon, on average, and 0.5 eV too high on germanium. Barriers for holes were 0.7 eV too high on average, and Al₂O₃'s and HfO₂'s on silicon 0.9 to 2.3 eV too high. Nine of the alloy channels weren't compared, SiGe among them. The channel's gap, which the barrier for electrons subtracts, is unchecked, as are the density, the permittivity and the bonds.", "properties": {}}, "caveats": ["The potential feels no long-range field, and it sets where the ions near the interface end up, and so the interface's dipole. Melting eight pairs again in r²SCAN moved their mean barriers by up to 0.7 eV, and the standard errors leave that out.", "A stack has a gap if r²SCAN gives it over 0.3 eV at its one k-point. The others are averaged in, and the mean is unsound if they are the majority.", "By our own rule, a cell is partly crystallised if its cations' strongest Bragg peak is over half a perfect crystal's. Glassy ones have 0.15 to 0.4 of it, and some lie between.", "The hybrid's gaps of these glasses can miss those of real films by about 2 eV either way. Silica's is 9.9 eV against a measured 8.9 (Afanas'ev and Stesmans, 2000)."], "this_stack": {"electron_barrier_ev": null, "hole_barrier_ev": null, "r2scan_gap_at_one_k_point_ev": 0.039}, "mean_of_all_stacks": {"electron_barrier_ev": null, "hole_barrier_ev": null, "percent_with_a_gap": 20.0}, "partly_crystallised": false, "strongest_bragg_peak_of_the_cations": 0.185, "mean_atom_of_the_channel_faces": {"bonds_to_insulator_anions": 3.188, "bonds_to_insulator_cations": 0.312, "bonds_along_the_face": 0.0, "share_with_under_four_bonds": 0.0}, "largest_force_left_ev_angstrom": 0.342, "quench_ps": 13.8, "structure_from_learned_potential": {"lattice_angstrom": [[11.81, 0.0, 0.0], [0.0, 11.81, 0.0], [0.0, 0.0, 38.494]], "sites_fractional": [["In", 0.0208, 0.9759, 0.3884], ["In", 0.2608, 0.2597, 0.3861], ["In", 0.9971, 0.4868, 0.3916], ["In", 0.2739, 0.7549, 0.3845], ["In", 0.4991, 0.996, 0.3869], ["In", 0.7742, 0.259, 0.3777], ["In", 0.4612, 0.5084, 0.3864], ["In", 0.7854, 0.7975, 0.3928], ["P", 0.1256, 0.3766, 0.3462], ["P", 0.3962, 0.1393, 0.3461], ["P", 0.1346, 0.869, 0.3421], ["P", 0.3783, 0.6293, 0.3387], ["P", 0.6244, 0.3879, 0.3499], ["P", 0.8916, 0.1207, 0.3418], ["P", 0.639, 0.8835, 0.3479], ["P", 0.8801, 0.6293, 0.3488], ["In", 0.0065, 0.2535, 0.3063], ["In", 0.2573, 0.0113, 0.3103], ["In", 0.0003, 0.746, 0.3082], ["In", 0.2465, 0.499, 0.3066], ["In", 0.5136, 0.2618, 0.3074], ["In", 0.7552, 0.007, 0.3069], ["In", 0.513, 0.7591, 0.3074], ["In", 0.7541, 0.5103, 0.3099], ["P", 0.125, 0.125, 0.2684], ["P", 0.375, 0.375, 0.2684], ["P", 0.125, 0.625, 0.2684], ["P", 0.375, 0.875, 0.2684], ["P", 0.625, 0.125, 0.2684], ["P", 0.875, 0.375, 0.2684], ["P", 0.625, 0.625, 0.2684], ["P", 0.875, 0.875, 0.2684], ["In", 0.0, 0.0, 0.2301], ["In", 0.25, 0.25, 0.2301], ["In", 0.0, 0.5, 0.2301], ["In", 0.25, 0.75, 0.2301], ["In", 0.5, 0.0, 0.2301], ["In", 0.75, 0.25, 0.2301], ["In", 0.5, 0.5, 0.2301], ["In", 0.75, 0.75, 0.2301], ["P", 0.125, 0.375, 0.1917], ["P", 0.375, 0.125, 0.1917], ["P", 0.125, 0.875, 0.1917], ["P", 0.375, 0.625, 0.1917], ["P", 0.625, 0.375, 0.1917], ["P", 0.875, 0.125, 0.1917], ["P", 0.625, 0.875, 0.1917], ["P", 0.875, 0.625, 0.1917], ["In", 0.0, 0.25, 0.1534], ["In", 0.25, 0.0, 0.1534], ["In", 0.0, 0.75, 0.1534], ["In", 0.25, 0.5, 0.1534], ["In", 0.5, 0.25, 0.1534], ["In", 0.75, 0.0, 0.1534], ["In", 0.5, 0.75, 0.1534], ["In", 0.75, 0.5, 0.1534], ["P", 0.125, 0.125, 0.115], ["P", 0.375, 0.375, 0.115], ["P", 0.125, 0.625, 0.115], ["P", 0.375, 0.875, 0.115], ["P", 0.625, 0.125, 0.115], ["P", 0.875, 0.375, 0.115], ["P", 0.625, 0.625, 0.115], ["P", 0.875, 0.875, 0.115], ["In", 0.0004, 0.002, 0.0755], ["In", 0.2446, 0.2527, 0.0775], ["In", 0.9973, 0.5031, 0.0756], ["In", 0.2461, 0.7513, 0.0754], ["In", 0.5047, 0.9946, 0.0801], ["In", 0.7425, 0.2592, 0.0758], ["In", 0.5004, 0.5053, 0.074], ["In", 0.7495, 0.747, 0.0767], ["P", 0.1191, 0.3738, 0.0413], ["P", 0.3738, 0.1136, 0.0471], ["P", 0.1227, 0.8765, 0.0348], ["P", 0.3805, 0.6426, 0.0374], ["P", 0.6233, 0.3775, 0.0329], ["P", 0.8666, 0.1301, 0.0396], ["P", 0.6261, 0.879, 0.0408], ["P", 0.8673, 0.6258, 0.036], ["In", 0.0065, 0.2277, 0.9998], ["In", 0.2653, 0.0032, 0.0005], ["In", 0.965, 0.7792, 0.9999], ["In", 0.2653, 0.4919, 0.0052], ["In", 0.4755, 0.2406, 0.0048], ["In", 0.7312, 0.0187, 0.0009], ["In", 0.5081, 0.7814, 0.9947], ["In", 0.7537, 0.5065, 0.9911], ["P", 0.089, 0.2543, 0.5195], ["O", 0.7065, 0.3557, 0.4572], ["Sn", 0.3369, 0.7966, 0.7365], ["O", 0.9358, 0.4783, 0.871], ["O", 0.7253, 0.4691, 0.8739], ["O", 0.3881, 0.0118, 0.8437], ["O", 0.2227, 0.2718, 0.5181], ["O", 0.3229, 0.3271, 0.9914], ["P", 0.2336, 0.0377, 0.4124], ["Sn", 0.2276, 0.6734, 0.4965], ["O", 0.8582, 0.762, 0.5723], ["P", 0.8286, 0.519, 0.8543], ["Sn", 0.6223, 0.454, 0.6105], ["Sn", 0.231, 0.2388, 0.957], ["P", 0.0302, 0.7099, 0.4267], ["O", 0.2593, 0.3565, 0.635], ["O", 0.4754, 0.8363, 0.7689], ["P", 0.6576, 0.7269, 0.6264], ["P", 0.1299, 0.8525, 0.6838], ["Sn", 0.3266, 0.7945, 0.918], ["O", 0.721, 0.6455, 0.5373], ["O", 0.9509, 0.6072, 0.43], ["O", 0.7607, 0.0593, 0.9302], ["O", 0.9275, 0.0949, 0.8923], ["O", 0.3027, 0.5887, 0.4108], ["O", 0.7828, 0.649, 0.7554], ["O", 0.3167, 0.2768, 0.579], ["O", 0.9084, 0.8845, 0.9018], ["P", 0.8665, 0.1379, 0.9279], ["O", 0.8183, 0.5194, 0.8145], ["O", 0.682, 0.8672, 0.8864], ["O", 0.152, 0.5014, 0.5749], ["P", 0.8877, 0.6198, 0.7326], ["P", 0.6591, 0.0302, 0.654], ["O", 0.063, 0.3055, 0.8858], ["O", 0.1583, 0.1393, 0.9939], ["O", 0.661, 0.9986, 0.6178], ["O", 0.5159, 0.9314, 0.4367], ["O", 0.3696, 0.7895, 0.4614], ["O", 0.7905, 0.475, 0.6092], ["O", 0.5225, 0.6147, 0.5097], ["P", 0.4878, 0.0791, 0.8593], ["O", 0.5415, 0.536, 0.4332], ["O", 0.9375, 0.1151, 0.9597], ["O", 0.5498, 0.9757, 0.6755], ["Sn", 0.2163, 0.9963, 0.853], ["O", 0.817, 0.9782, 0.8492], ["O", 0.0423, 0.2546, 0.4807], ["O", 0.6955, 0.6538, 0.4068], ["P", 0.3334, 0.2191, 0.5389], ["O", 0.4611, 0.8266, 0.8833], ["O", 0.6134, 0.9037, 0.959], ["O", 0.9408, 0.5114, 0.5656], ["P", 0.7393, 0.4512, 0.481], ["O", 0.2648, 0.3004, 0.9081], ["Sn", 0.4983, 0.0273, 0.9486], ["O", 0.7211, 0.5764, 0.4655], ["O", 0.5623, 0.6478, 0.8637], ["Sn", 0.7557, 0.6834, 0.8056], ["O", 0.0321, 0.966, 0.8534], ["O", 0.8464, 0.3148, 0.5684], ["Sn", 0.8105, 0.8347, 0.6898], ["Sn", 0.6807, 0.6093, 0.9001], ["O", 0.5031, 0.1972, 0.8502], ["O", 0.3692, 0.1251, 0.9646], ["O", 0.1638, 0.0989, 0.3819], ["O", 0.4387, 0.2339, 0.6343], ["O", 0.5931, 0.3675, 0.6582], ["O", 0.4652, 0.7002, 0.9454], ["O", 0.8006, 0.1328, 0.465], ["P", 0.9412, 0.8239, 0.7646], ["P", 0.4995, 0.5748, 0.9554], ["Sn", 0.9733, 0.4025, 0.9211], ["O", 0.0459, 0.9041, 0.7694], ["O", 0.7638, 0.7779, 0.6425], ["O", 0.0841, 0.5412, 0.9224], ["P", 0.3611, 0.3306, 0.6127], ["O", 0.802, 0.6546, 0.86], ["Sn", 0.7655, 0.8721, 0.9328], ["P", 0.0596, 0.4988, 0.5471], ["P", 0.2588, 0.4857, 0.4318], ["O", 0.4256, 0.8165, 0.6939], ["O", 0.624, 0.2731, 0.603], ["O", 0.704, 0.8602, 0.5331], ["O", 0.4953, 0.05, 0.8988], ["O", 0.9358, 0.5073, 0.7326], ["O", 0.3787, 0.8967, 0.9631], ["O", 0.8392, 0.8883, 0.9795], ["O", 0.4529, 0.765, 0.4016], ["O", 0.6245, 0.1593, 0.6616], ["O", 0.0504, 0.162, 0.5413], ["O", 0.423, 0.7342, 0.8242], ["P", 0.4767, 0.7198, 0.7868], ["O", 0.7031, 0.1242, 0.4071], ["P", 0.7926, 0.0618, 0.4304], ["O", 0.6826, 0.8324, 0.8223], ["O", 0.1987, 0.1656, 0.8585], ["O", 0.1233, 0.5806, 0.9863], ["O", 0.6471, 0.7534, 0.5881], ["O", 0.3448, 0.3917, 0.4161], ["O", 0.9524, 0.8149, 0.4158], ["O", 0.349, 0.6574, 0.8811], ["P", 0.6118, 0.5709, 0.5321], ["O", 0.8907, 0.798, 0.8], ["O", 0.8971, 0.3391, 0.4116], ["O", 0.1686, 0.0483, 0.8014], ["O", 0.0716, 0.3315, 0.9601], ["O", 0.9135, 0.0808, 0.416], ["P", 0.7476, 0.7698, 0.5551], ["O", 0.5921, 0.1208, 0.9819], ["O", 0.6719, 0.4575, 0.5155], ["O", 0.2685, 0.5112, 0.4701], ["O", 0.2279, 0.907, 0.8961], ["O", 0.74, 0.7055, 0.9361], ["O", 0.982, 0.3856, 0.6162], ["O", 0.574, 0.5281, 0.5673], ["O", 0.2469, 0.9244, 0.7541], ["O", 0.5874, 0.5997, 0.9853], ["O", 0.0739, 0.5835, 0.5188], ["O", 0.5663, 0.517, 0.9262], ["O", 0.0107, 0.7187, 0.9519], ["P", 0.694, 0.9202, 0.8509], ["O", 0.8476, 0.4814, 0.9477], ["O", 0.1986, 0.936, 0.6658], ["O", 0.1413, 0.4401, 0.4228], ["O", 0.1887, 0.7658, 0.7072], ["P", 0.5435, 0.8451, 0.6807], ["Sn", 0.1242, 0.483, 0.6291], ["O", 0.8591, 0.6745, 0.6971], ["O", 0.3827, 0.6575, 0.7644], ["O", 0.8661, 0.4319, 0.488], ["O", 0.986, 0.7118, 0.7483], ["O", 0.6047, 0.0113, 0.8437], ["O", 0.201, 0.8505, 0.8155], ["O", 0.8608, 0.8834, 0.7393], ["P", 0.8861, 0.4089, 0.5898], ["O", 0.8484, 0.2628, 0.9213], ["O", 0.2989, 0.1372, 0.4279], ["O", 0.4343, 0.2729, 0.5235], ["O", 0.0509, 0.3768, 0.5316], ["O", 0.3207, 0.0962, 0.544], ["P", 0.5709, 0.2573, 0.6386], ["O", 0.55, 0.7934, 0.6436], ["O", 0.1084, 0.6854, 0.3953], ["P", 0.4508, 0.7133, 0.8642], ["O", 0.1467, 0.1385, 0.9206], ["P", 0.47, 0.8101, 0.4392], ["O", 0.0045, 0.8474, 0.6821], ["P", 0.9273, 0.9755, 0.8746], ["P", 0.6296, 0.6257, 0.4393], ["Sn", 0.8872, 0.2815, 0.4608], ["O", 0.2201, 0.6957, 0.9427], ["P", 0.1074, 0.6318, 0.9498], ["O", 0.1433, 0.9726, 0.4318], ["P", 0.1661, 0.2287, 0.8918], ["O", 0.3982, 0.5075, 0.9651], ["O", 0.4415, 0.4292, 0.6085], ["O", 0.762, 0.9373, 0.4316], ["O", 0.7608, 0.9981, 0.6778], ["O", 0.587, 0.6562, 0.7895], ["P", 0.1685, 0.9308, 0.7863], ["O", 0.6307, 0.6064, 0.6366], ["O", 0.3174, 0.9488, 0.3963], ["O", 0.6395, 0.8061, 0.7039], ["O", 0.5811, 0.7383, 0.4542], ["O", 0.0994, 0.7346, 0.4589]]}, "structure_after_r2scan": {"lattice_angstrom": [[11.81, 0.0, 0.0], [0.0, 11.81, 0.0], [0.0, 0.0, 38.494]], "sites_fractional": [["In", 0.0468, 0.9283, 0.4033], ["In", 0.2634, 0.2475, 0.3823], ["In", 0.0151, 0.4506, 0.39], ["In", 0.3047, 0.734, 0.4006], ["In", 0.5039, 0.9993, 0.3948], ["In", 0.7513, 0.2666, 0.39], ["In", 0.4665, 0.4945, 0.3832], ["In", 0.7926, 0.7797, 0.3919], ["P", 0.1354, 0.3682, 0.3421], ["P", 0.4017, 0.1273, 0.3459], ["P", 0.0829, 0.9171, 0.339], ["P", 0.3723, 0.6366, 0.3426], ["P", 0.6251, 0.3832, 0.3492], ["P", 0.8712, 0.142, 0.3421], ["P", 0.6384, 0.8811, 0.3506], ["P", 0.8904, 0.6212, 0.3495], ["In", 0.0039, 0.2506, 0.3049], ["In", 0.2575, 0.0066, 0.31], ["In", 0.9995, 0.7473, 0.3082], ["In", 0.2531, 0.5062, 0.3061], ["In", 0.5107, 0.2574, 0.3068], ["In", 0.7521, 0.0019, 0.3081], ["In", 0.5126, 0.7586, 0.3093], ["In", 0.756, 0.5106, 0.3098], ["P", 0.125, 0.125, 0.2684], ["P", 0.375, 0.375, 0.2684], ["P", 0.125, 0.625, 0.2684], ["P", 0.375, 0.875, 0.2684], ["P", 0.625, 0.125, 0.2684], ["P", 0.875, 0.375, 0.2684], ["P", 0.625, 0.625, 0.2684], ["P", 0.875, 0.875, 0.2684], ["In", 0.0, 0.0, 0.2301], ["In", 0.25, 0.25, 0.2301], ["In", 0.0, 0.5, 0.2301], ["In", 0.25, 0.75, 0.2301], ["In", 0.5, 0.0, 0.2301], ["In", 0.75, 0.25, 0.2301], ["In", 0.5, 0.5, 0.2301], ["In", 0.75, 0.75, 0.2301], ["P", 0.125, 0.375, 0.1917], ["P", 0.375, 0.125, 0.1917], ["P", 0.125, 0.875, 0.1917], ["P", 0.375, 0.625, 0.1917], ["P", 0.625, 0.375, 0.1917], ["P", 0.875, 0.125, 0.1917], ["P", 0.625, 0.875, 0.1917], ["P", 0.875, 0.625, 0.1917], ["In", 0.0, 0.25, 0.1534], ["In", 0.25, 0.0, 0.1534], ["In", 0.0, 0.75, 0.1534], ["In", 0.25, 0.5, 0.1534], ["In", 0.5, 0.25, 0.1534], ["In", 0.75, 0.0, 0.1534], ["In", 0.5, 0.75, 0.1534], ["In", 0.75, 0.5, 0.1534], ["P", 0.125, 0.125, 0.115], ["P", 0.375, 0.375, 0.115], ["P", 0.125, 0.625, 0.115], ["P", 0.375, 0.875, 0.115], ["P", 0.625, 0.125, 0.115], ["P", 0.875, 0.375, 0.115], ["P", 0.625, 0.625, 0.115], ["P", 0.875, 0.875, 0.115], ["In", 0.9975, 0.0037, 0.0751], ["In", 0.2428, 0.2537, 0.0773], ["In", 0.9961, 0.5038, 0.0755], ["In", 0.2439, 0.7528, 0.0755], ["In", 0.5029, 0.9964, 0.0796], ["In", 0.7405, 0.2595, 0.0756], ["In", 0.4986, 0.5064, 0.0734], ["In", 0.747, 0.7487, 0.0762], ["P", 0.1138, 0.3709, 0.0404], ["P", 0.3694, 0.1127, 0.0459], ["P", 0.1181, 0.8761, 0.0343], ["P", 0.3743, 0.6412, 0.0369], ["P", 0.6203, 0.3758, 0.0318], ["P", 0.8594, 0.1275, 0.0386], ["P", 0.6224, 0.8794, 0.0398], ["P", 0.8646, 0.6246, 0.035], ["In", 0.0005, 0.2233, 0.9994], ["In", 0.2604, 0.0009, 0.9994], ["In", 0.9597, 0.7804, 0.9993], ["In", 0.2589, 0.4881, 0.0046], ["In", 0.4705, 0.2385, 0.0032], ["In", 0.7231, 0.019, 0.9983], ["In", 0.5024, 0.7798, 0.9943], ["In", 0.7444, 0.5131, 0.9901], ["P", 0.124, 0.2063, 0.5172], ["O", 0.6934, 0.3339, 0.4422], ["Sn", 0.3455, 0.7643, 0.7384], ["O", 0.9285, 0.4538, 0.8688], ["O", 0.7172, 0.4492, 0.8717], ["O", 0.384, 0.997, 0.8444], ["O", 0.2524, 0.2392, 0.5166], ["O", 0.3161, 0.3216, 0.9898], ["P", 0.2646, 0.0127, 0.4161], ["Sn", 0.2438, 0.6194, 0.5], ["O", 0.8583, 0.6968, 0.5678], ["P", 0.8215, 0.4987, 0.8529], ["Sn", 0.6305, 0.384, 0.6072], ["Sn", 0.224, 0.2331, 0.9558], ["P", 0.0518, 0.6909, 0.4307], ["O", 0.267, 0.2705, 0.6313], ["O", 0.4848, 0.8107, 0.7686], ["P", 0.6657, 0.6538, 0.6267], ["P", 0.1393, 0.8125, 0.6871], ["Sn", 0.3216, 0.7828, 0.9179], ["O", 0.721, 0.5715, 0.5363], ["O", 0.9946, 0.5757, 0.4264], ["O", 0.7551, 0.0549, 0.9314], ["O", 0.9185, 0.0887, 0.8917], ["O", 0.2879, 0.5531, 0.4112], ["O", 0.788, 0.6278, 0.7572], ["O", 0.3428, 0.2028, 0.5757], ["O", 0.9005, 0.8784, 0.9014], ["P", 0.8617, 0.1307, 0.9279], ["O", 0.8132, 0.5019, 0.8133], ["O", 0.6785, 0.8641, 0.8857], ["O", 0.1644, 0.4292, 0.5775], ["P", 0.8946, 0.5808, 0.7383], ["P", 0.6698, 0.9591, 0.6496], ["O", 0.0561, 0.291, 0.8842], ["O", 0.1514, 0.1364, 0.9929], ["O", 0.6675, 0.9257, 0.6135], ["O", 0.5317, 0.9063, 0.4411], ["O", 0.38, 0.7538, 0.4538], ["O", 0.7984, 0.4012, 0.6047], ["O", 0.5193, 0.5599, 0.5098], ["P", 0.4849, 0.0698, 0.8567], ["O", 0.5444, 0.5206, 0.4309], ["O", 0.9363, 0.1084, 0.9587], ["O", 0.5615, 0.9084, 0.6719], ["Sn", 0.2116, 0.9834, 0.8527], ["O", 0.8139, 0.9715, 0.8479], ["O", 0.0834, 0.2084, 0.4772], ["O", 0.7106, 0.6336, 0.4082], ["P", 0.3708, 0.1864, 0.5334], ["O", 0.4614, 0.8201, 0.8863], ["O", 0.6041, 0.8993, 0.9572], ["O", 0.9554, 0.45, 0.5646], ["P", 0.7323, 0.4034, 0.4725], ["O", 0.2566, 0.2919, 0.9066], ["Sn", 0.4884, 0.0211, 0.946], ["O", 0.7275, 0.5365, 0.4639], ["O", 0.5761, 0.6434, 0.87], ["Sn", 0.7571, 0.6685, 0.8073], ["O", 0.0273, 0.9587, 0.8536], ["O", 0.8513, 0.2598, 0.5573], ["Sn", 0.8244, 0.7746, 0.6889], ["Sn", 0.6973, 0.577, 0.9062], ["O", 0.4956, 0.1845, 0.8436], ["O", 0.3586, 0.1179, 0.9616], ["O", 0.183, 0.0934, 0.3951], ["O", 0.4536, 0.1625, 0.6322], ["O", 0.6094, 0.2968, 0.6553], ["O", 0.4572, 0.6934, 0.9459], ["O", 0.833, 0.1061, 0.4609], ["P", 0.9488, 0.7923, 0.7645], ["P", 0.492, 0.5694, 0.9561], ["Sn", 0.9636, 0.3914, 0.9184], ["O", 0.0552, 0.8711, 0.7676], ["O", 0.7721, 0.7029, 0.6427], ["O", 0.0635, 0.5353, 0.9213], ["P", 0.3748, 0.2569, 0.611], ["O", 0.8054, 0.6333, 0.8607], ["Sn", 0.757, 0.8639, 0.9326], ["P", 0.077, 0.4389, 0.5487], ["P", 0.2694, 0.4431, 0.4318], ["O", 0.4373, 0.7574, 0.6953], ["O", 0.6342, 0.2046, 0.5993], ["O", 0.6924, 0.784, 0.5313], ["O", 0.5012, 0.0567, 0.8966], ["O", 0.936, 0.4665, 0.743], ["O", 0.3706, 0.8903, 0.962], ["O", 0.8314, 0.8851, 0.9789], ["O", 0.4945, 0.7419, 0.4013], ["O", 0.6405, 0.0889, 0.6573], ["O", 0.0904, 0.107, 0.5366], ["O", 0.4401, 0.7276, 0.8276], ["P", 0.4836, 0.7002, 0.7903], ["O", 0.7032, 0.1025, 0.4089], ["P", 0.8016, 0.0369, 0.427], ["O", 0.6863, 0.8209, 0.8217], ["O", 0.1937, 0.1528, 0.8574], ["O", 0.1151, 0.5721, 0.9847], ["O", 0.652, 0.6805, 0.5882], ["O", 0.3639, 0.3645, 0.4135], ["O", 0.9569, 0.7854, 0.4268], ["O", 0.3579, 0.6459, 0.8824], ["P", 0.6087, 0.5023, 0.5289], ["O", 0.8945, 0.7787, 0.7999], ["O", 0.9159, 0.3116, 0.4122], ["O", 0.1689, 0.0244, 0.7996], ["O", 0.0587, 0.327, 0.9584], ["O", 0.9126, 0.0453, 0.4051], ["P", 0.7431, 0.6971, 0.5535], ["O", 0.5804, 0.1162, 0.9796], ["O", 0.6605, 0.3963, 0.5059], ["O", 0.2773, 0.4633, 0.4702], ["O", 0.2241, 0.8961, 0.8958], ["O", 0.7313, 0.7001, 0.9379], ["O", 0.9847, 0.2995, 0.6094], ["O", 0.5775, 0.4468, 0.5629], ["O", 0.2563, 0.893, 0.7555], ["O", 0.5775, 0.5967, 0.9865], ["O", 0.099, 0.5301, 0.5226], ["O", 0.5612, 0.5062, 0.9286], ["O", 0.0006, 0.713, 0.9517], ["P", 0.6919, 0.9113, 0.8498], ["O", 0.8151, 0.4829, 0.9398], ["O", 0.2055, 0.907, 0.6741], ["O", 0.1587, 0.3802, 0.4214], ["O", 0.2001, 0.7241, 0.7098], ["P", 0.5551, 0.7797, 0.6808], ["Sn", 0.1233, 0.3888, 0.6305], ["O", 0.8757, 0.6195, 0.7001], ["O", 0.3858, 0.6344, 0.7704], ["O", 0.8555, 0.3749, 0.4827], ["O", 0.9938, 0.6745, 0.7519], ["O", 0.6001, 0.9987, 0.841], ["O", 0.2007, 0.8297, 0.8175], ["O", 0.8738, 0.8444, 0.7363], ["P", 0.8925, 0.3389, 0.5837], ["O", 0.8417, 0.2564, 0.9216], ["O", 0.3636, 0.0849, 0.4283], ["O", 0.4606, 0.2668, 0.5238], ["O", 0.0659, 0.3218, 0.5291], ["O", 0.3759, 0.0641, 0.5265], ["P", 0.5862, 0.1877, 0.6355], ["O", 0.5584, 0.7169, 0.6451], ["O", 0.1288, 0.7245, 0.399], ["P", 0.4634, 0.7039, 0.8684], ["O", 0.1421, 0.1281, 0.9197], ["P", 0.4965, 0.7831, 0.4394], ["O", 0.0172, 0.7929, 0.6804], ["P", 0.9214, 0.9687, 0.8743], ["P", 0.6402, 0.5997, 0.4391], ["Sn", 0.9328, 0.2439, 0.4594], ["O", 0.2074, 0.6837, 0.9391], ["P", 0.0952, 0.6242, 0.9486], ["O", 0.1809, 0.9483, 0.4395], ["P", 0.1601, 0.217, 0.8906], ["O", 0.3896, 0.5029, 0.9651], ["O", 0.4487, 0.3611, 0.6088], ["O", 0.7699, 0.9139, 0.4313], ["O", 0.7739, 0.9305, 0.6726], ["O", 0.5927, 0.6339, 0.7923], ["P", 0.1734, 0.9042, 0.7867], ["O", 0.6396, 0.5314, 0.6348], ["O", 0.321, 0.9186, 0.3921], ["O", 0.6531, 0.7469, 0.7038], ["O", 0.5966, 0.7093, 0.4582], ["O", 0.1196, 0.6963, 0.4638]]}, "definitions": "The barrier for holes is the channel's valence edge less the insulator's, and that for electrons is the insulator's conduction edge less the channel's. By our own rule, the glass's valence edge passes over one filled level for every 20 anions, which in oxides usually puts it 0.2 to 0.7 eV under the highest, and with nitrogen can put it further. Its conduction edge passes over up to as many empty levels that are spread over fewer than ten atoms.", "notes_on_the_results": {"why_null": "Most of this design's stacks have no gap, so charge can cross their interfaces and pin the line-up. The mean barriers are left null, as are those of each stack with no gap."}, "run_times": ["r²SCAN and HSE06 on the channel's crystal in our DFT code (8 atoms): 28 s on 16 vCPUs (AMD EPYC).", "melt, quench and vibrations of the glass with PET-MAD, 6 runs (114 atoms): 1,634 to 2,052 s each on 4 vCPUs (AMD EPYC, Intel Xeon).", "r²SCAN relaxation of the glass in our DFT code, 6 runs (114 atoms): 377 to 1,208 s each on 16 vCPUs (AMD EPYC, Intel Xeon).", "levels of the glass in our DFT code, once with HSE06 and twice with dielectric-dependent PBE0, 6 runs (114 atoms): 309 to 858 s each on 16 vCPUs (AMD EPYC, Intel Xeon).", "melt and quench of the insulator on the channel with PET-MAD, 10 runs (254 atoms): 630 to 1,626 s each on 16 vCPUs (AMD EPYC, Intel Xeon).", "r²SCAN relaxation of the stack in our DFT code, 10 runs (254 atoms): 309 to 1,168 s each on 16 vCPUs (AMD EPYC, Intel Xeon)."]}